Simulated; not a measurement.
{"formula": "BiZrCl2", "space_group": "P-1", "property": "refractive index and optical absorption", "method": {"name": "r²SCAN with spin–orbit coupling, by independent particles, with the shift that would give HSE06's gap without the coupling, and without excitons, local fields or phonons", "program": "dft", "known_error": "In our tests it missed 15 measured gaps of compounds of Tl, Pb or Bi by 0.4 eV on average, mostly too low, and eight refractive indices were 4% too high."}, "notes": ["Each transition is smeared by 0.1 eV, which limits how well an onset is placed.", "Local fields would lower the index and the absorption most for light polarised perpendicular to its chains.", "The remaining notes are on the crystal's structure and ground state.", "Without spin–orbit coupling, the gap in r²SCAN+rVV10 of a compound of Pb, Bi or Po can be far wider than the real one, as it is in PbTe and Bi₂Te₃."], "caution": "The crystal's structure or ground state is in some doubt; see the notes after the results.", "structure": {"cell": {"a": 3.309, "b": 7.742, "c": 8.814, "alpha": 76.7, "beta": 80.26, "gamma": 79.24}, "sites": [["Bi", "2i", 0.0859, 0.1011, 0.121], ["Zr", "2i", 0.259, 0.2388, 0.743], ["Cl", "2i", 0.1392, 0.7574, 0.4842], ["Cl", "2i", 0.3673, 0.5332, 0.1921]], "relaxed_in": "r²SCAN+rVV10", "starting_structure": "a calculated one from the Alexandria database"}, "values": {"refractive_index_at_long_wavelengths": 3.49, "electronic_permittivity": 12.9, "refractive_index_at_589_nm": 2.95, "refractive_index_at_589_nm_by_polarisation": {"along a": 3.31, "at 34° from c": 2.53, "at 45° from b": 3.03}, "birefringence_at_long_wavelengths": 1.974, "birefringence_at_589_nm": 0.781, "abbe_number": null, "onset_of_direct_absorption_at_1_per_μm_eV": 0.89, "onset_above_band_gap_eV": 0.06, "onset_of_direct_absorption_at_10_per_μm_eV": 1.27, "direct_absorption_at_589_nm_per_μm": 39, "efficiency_of_an_ideal_solar_cell_0.5_μm_thick_by_direct_absorption_percent": 25.8}, "ground_state": {"method": "r²SCAN+rVV10", "program": "dft", "energy_above_hull_meV_per_atom": 56, "magnetic_order": "none"}, "notes_on_the_results": {"notes": ["Every transition is moved up by 0.24 eV, which without the coupling would make the least direct gap 0.87 eV, as in HSE06. The coupling widens r²SCAN's least direct gap by 0.02 eV, to 0.64 eV, which the shift makes 0.89 eV. It widens r²SCAN's band gap by 0.04 eV, and the same change turns the 0.78 eV in HSE06 into 0.82 eV.", "Some polarisation reaches 1 per μm at 0.89 eV, and at 1.05 eV all of them do, a spread of 0.16 eV. The first polarisation lies at 6° from a and the last at 38° from b, 90° apart.", "Up to 8 eV, the mean ε₂, smoothed by 0.1 eV, has peaks of 12 at 1.4 eV, 16 at 1.9 eV, 6.8 at 4.4 eV and 6.2 at 7.6 eV.", "Light of 589 nm lies above the direct gap, so the index there is the real part of a complex one, which we haven't tested and which can change fast with the wavelength. The mean index doesn't rise from 656 nm to 486, where it is 3.71 and 2.65, so it has no Abbe number.", "The mean indices, the absorption, its onsets and the efficiency are from n and k averaged over the three principal polarisations, whose permittivities are the eigenvalues of the complex tensor. The electronic permittivity is the mean of those eigenvalues in the static limit, and so needn't be the mean index squared. At 589 nm the three polarisations have indices of 2.52, 3.01 and 3.32, and coefficients 4πk/λ of 6.8, 13 and 97 per μm. The principal polarisations aren't all linear here, so their indices differ from those of linear ones, which give the birefringence. The onsets that are given for single polarisations are for linear ones, which needn't be these. Where the polarisations differ much, a real film or powder can be far from their mean, depending on its grains' size and orientation. Strong transitions at lower photon energies push at least one polarisation's ε₁ near or below zero there. Local fields and those transitions' lifetimes would move and weaken that resonance, so the values at this wavelength are only rough.", "Sunlight (AM1.5G) offers 53.1 mA/cm² above the band gap of 0.82 eV, of which a film 500 nm thick on a mirror, with no reflection at its front, absorbs 52.0 by direct transitions. With only the radiative loss of a perfect absorber with that gap, a film's efficiency would be 25.8%.", "Without the coupling, by the same functional and shift, absorption would reach 1 per μm at 0.91 eV, which is 0.13 eV above its band gap of 0.78 eV; the spread between polarisations would be 0.43 eV; at 589 nm the absorption would be 43 per μm and the index 2.84; a film's efficiency would be 23.2%.", "The onsets share the error of HSE06's gap. In our tests on 27 semiconductors to which it gave under 1 eV, HSE06 missed the measured gap by 0.2 eV on average.", "The remaining notes are on the crystal's structure and ground state.", "Started from a learned potential's guess instead, DFT relaxes the crystal into another form, with space group P-1 and 25.81 Å³ per atom, which is 13 meV per atom lower, and which the energy above the hull doesn't count."]}, "run_times": {"this_property": ["r²SCAN single point, 2 runs (8 atoms): 17 s (56 k-points) and 42 s (176 k-points) on 4 vCPUs (Intel Xeon).", "r²SCAN single point with band energies, 2 runs (8 atoms, 112 k-points): 6 s (bands at 67 k-points) and 10 s (bands at 324 k-points) on 16 vCPUs.", "r²SCAN single point with band energies, 2 runs (8 atoms, 112 k-points): 18 s (bands at 15 k-points) and 23 s (bands at 45 k-points) on 4 vCPUs (Intel Xeon).", "HSE06 single point with band energies (8 atoms, 81 k-points, bands at 13 k-points): 13 s on 16 vCPUs (AMD EPYC).", "r²SCAN+SOC single point with band energies (8 atoms, 81 k-points, with a search for the band edges over many further k-points): 27 s on 16 vCPUs (Intel Xeon).", "r²SCAN+SOC ground state and band symmetries (8 atoms, 128 k-points): 79 s on 16 vCPUs (Intel Xeon).", "r²SCAN+SOC single point with independent-particle optics (8 atoms, 144 k-points, 1,152-point k-mesh for the optics, 180 bands): 6.4 min on 16 vCPUs (Intel Xeon).", "r²SCAN single point with independent-particle optics (8 atoms, 144 k-points, 1,152-point k-mesh for the optics, 90 bands): 62 s on 16 vCPUs (Intel Xeon).", "r²SCAN single point with independent-particle optics (8 atoms, 176 k-points, 90 bands, k·p interpolation between the k-points): 1.8 min on 4 vCPUs (Intel Xeon).", "Together these used 2.8 vCPU-hours."]}}